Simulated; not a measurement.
{"formula": "Lu2Sn2O7", "space_group": "Fd-3m", "property": "surface energy and band edges", "of": {"face": "(1 1 0)", "terminations": ["2 O, with LuSn at 0.25 Å beneath it as cut", "LuSnO3, with 2 O at 1.57 Å beneath it as cut"]}, "method": {"name": "r²SCAN on a slab, with HSE06 for the band edges that are marked so", "program": "dft", "known_error": "We haven't tested such a face's values against measurement."}, "notes": ["The surface stress is rough: in our test on one face of a metal, it went from 0.8 to 1.9 N/m with the mesh and the thickness.", "The cut breaks 10.7 Lu–O (2.23 to 2.45 Å) and 8.0 Sn–O (2.04 Å) bonds per nm², for the two new faces together.", "The slab's two sides differ, so its energy and stress are their means, and any pair of numbers is in the order of the terminations.", "The slab is bare and stoichiometric. A learned potential (PET-OMat) chose its cut and starting positions, from which r²SCAN relaxed it, with its middle held. A reconstruction may have been missed.", "The values leave out spin–orbit coupling.", "The remaining notes are on the crystal's structure and ground state.", "The gap in r²SCAN is typically 20 to 30% too narrow, by our tests."], "caution": "Some of these results are doubtful; see the notes after them.", "structure": {"origin_choice": 2, "cell": {"a": 10.3}, "sites": [["Lu", "16c", 0, 0, 0], ["Sn", "16d", 0.5, 0.5, 0.5], ["O", "8a", 0.125, 0.125, 0.125], ["O", "48f", 0.4098, 0.125, 0.125]], "relaxed_in": "r²SCAN", "starting_structure": "a calculated one from the Materials Project", "slab": {"atoms": 110, "thickness_A": 18.2, "surface_cell": {"a": 7.28, "b": 10.3, "gamma": 90.0}}}, "values": {"mean_surface_energy_J_per_m2": 1.63, "ionisation_energy_eV": null, "electron_affinity_eV": null, "mean_tensile_surface_stress_averaged_over_directions_N_per_m": 1.8, "outer_atoms_move_out_from_slab_middle_A": [{"O": -0.02}, {"Lu": -0.28, "Sn": 0.06, "O": {"least": -0.21, "greatest": 0.84}}]}, "ground_state": {"method": "r²SCAN", "program": "dft", "energy_above_hull_meV_per_atom": 0, "magnetic_order": "none"}, "notes_on_the_results": {"notes": ["Once relaxed, the slab seems to have an electric field inside, which tilts its levels from one face to the other. So its levels are unreliable, and aren't given as values.", "Relaxing moves O atoms by up to 1.2 Å, so the values are of a face that has rearranged, and may no longer end as it was cut.", "The slab has no gap, because its faces have states of their own or charge passes between them. Moments or a larger reconstruction could open a gap and lower the energy."]}, "run_times": {"this_property": ["The learned potential PET-OMat, first guess at the structure, which DFT may not use (22 atoms): 11 s on 4 vCPUs (AMD EPYC).", "The learned potential PET-OMat, screening and relaxations of candidate slabs, 5 runs: from 82 s (at most 128 atoms, 1 face) to 6.9 min (at most 128 atoms, 7 faces) on 16 vCPUs, summing to 16 min.", "r²SCAN single point, 25 runs: from 20 s (66 atoms, 6 k-points, cell with vacuum) to 19 min (176 atoms, 32 k-points, cell with vacuum) on 16 vCPUs, summing to 1.9 h.", "r²SCAN single point, 4 runs: from 12 s (22 atoms, 45 k-points) to 29 s (44 atoms, 30 k-points) on 4 vCPUs (AMD EPYC), summing to 80 s.", "r²SCAN single point (132 atoms, 40 k-points, cell with vacuum): 8.0 min on 32 vCPUs (AMD EPYC).", "r²SCAN relaxation in a fixed cell, 6 runs (cell with vacuum): from 42 s (66 atoms, 6 k-points, 6 steps) to 24 min (176 atoms, 15 k-points, 8 steps) on 16 vCPUs (AMD EPYC), summing to 36 min.", "HSE06 single point (22 atoms, 3×3×3 k-mesh): 18 s on 16 vCPUs (Intel Xeon).", "r²SCAN single point with band energies (22 atoms, 3×3×3 k-mesh, bands at 1 k-point): 6 s on 4 vCPUs (AMD EPYC).", "HSE06 single point (110 atoms, 6 k-points, cell with vacuum): 2.9 h on 32 vCPUs (Intel Xeon).", "HSE06 single point (66 atoms, 6 k-points, cell with vacuum): 88 min on 16 vCPUs (AMD EPYC).", "Together these used 163 vCPU-hours.", "These runs were for 7 cuts of its faces together."]}}